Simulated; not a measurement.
{"formula": "BaFe(SO4)2", "space_group": "P-1", "property": "magnetic ground state among collinear orders", "method": {"name": "r²SCAN+U (U = 2.5 eV on Fe)", "program": "dft", "known_error": "On oxides and halides with a U in our tests, it told rightly whether a magnet has a net moment or is an antiferromagnet in 158 of 184, missed measured ordered moments by 0.3 μB on average, and gave an order to 10 of 11 that really have none. Its competing phases and elements may have used one too. Put on one zero, their energies agreed within 0.13 meV per atom in nine of ten, but about one magnetic run in fifty ended in another state."}, "notes": ["The moments are spins alone, and a site's is that within a sphere whose radius is about 0.4 of its atom's shortest bond.", "In our tests on oxides, the gap in r²SCAN with a U missed measured ones by 0.5 eV on average, and was about as often too wide as too narrow.", "With a U, an order of the d orbitals can distort a crystal far more than it really does."], "caution": "Some of these results are doubtful; see the notes after them.", "values": {"magnetic_order": "antiferromagnetic", "kind_of_order_is_decided_in_this_method": false, "net_moment_μB_per_formula_unit": 0.0, "site_moments_μB": {"Fe": [3.49, -3.49]}, "list_of_orders": [{"order": "the ground state's order (spins opposed in half of the Fe–Fe pairs at 4.98 Å, all at 5.00 Å and none at 7.62 Å)", "energy_meV_per_magnetic_atom": -0.5}, {"order": "spins opposed in half of the Fe–Fe pairs at 4.98 Å, all at 5.00 Å and all at 7.62 Å", "energy_meV_per_magnetic_atom": -0.5}, {"order": "spins opposed in all of the Fe–Fe pairs at 4.98 Å, none at 5.00 Å and all at 7.62 Å", "energy_meV_per_magnetic_atom": -0.4}, {"order": "spins opposed in all of the Fe–Fe pairs at 4.98 Å, none at 5.00 Å and none at 7.62 Å", "energy_meV_per_magnetic_atom": -0.4}, {"order": "parallel spins", "energy_meV_per_magnetic_atom": 0}]}, "structure": {"cell": {"a": 4.974, "b": 4.979, "c": 7.618, "alpha": 89.46, "beta": 89.02, "gamma": 60.33}, "sites": [["Ba", "1a", 0, 0, 0], ["Fe", "1b", 0, 0, 0.5], ["S", "2i", 0.3289, 0.3357, 0.2626], ["O", "2i", 0.0765, 0.6403, 0.321], ["O", "2i", 0.2705, 0.0848, 0.3236], ["O", "2i", 0.3327, 0.3322, 0.0675], ["O", "2i", 0.3678, 0.7191, 0.678]], "relaxed_in": "r²SCAN+U (U = 2.5 eV on Fe)", "starting_structure": "a calculated one, made by putting other elements into a structure from the Materials Project or the Crystallography Open Database and relaxing it with the learned potential PET-OMat"}, "ground_state": {"method": "r²SCAN+U", "program": "dft", "energy_above_hull_meV_per_atom": 17}, "notes_on_the_results": {"notes": ["By their coarse meshes of k-points, the list's energies can be several meV off.", "The lowest orders that were compared lie within 1 meV per magnetic atom of each other, so in this method the crystal would order only below about 10 K, if at all, unless other pairs of spins couple more strongly.", "The crystal's relaxation began in space group P-3 with 12 atoms in the primitive cell, and didn't keep that symmetry.", "The magnetic order is undecided, since the lowest states are too close to rank with confidence. One of them has a net moment of 4.0 μB per formula unit, and the values are for another. Spins are opposed in half of the Fe–Fe pairs at 4.98 Å and in all at 5.00 Å. The spins form alternating (010) layers, 4.3 Å apart.", "This is the lowest state found from nine collinear starts. The list's distances and energies, per Fe, are from rougher runs with fewer k-points, on the structure relaxed from parallel spins. With the full k-points, and relaxed only where that promised a gain, this state lies 0.5 meV per Fe below parallel spins. Relaxing this order promised next to no gain, so its structure is the one to which the parallel start relaxed. The gap depends on the order: in r²SCAN+U and on the same k-points, another state, with a net moment of 4.0 μB per formula unit, has a gap that is 0.10 eV narrower. The list leaves out further states, from 0.0 up.", "The electrons with a U may settle in several states, and this is the lowest that a search found in this cell. The orbitals with a U have less symmetry than the starting structure, and the atoms were free to follow. A run that starts from free atoms' orbitals, with high parallel spins, ends instead in another insulating state. That lies 5 meV per atom above the lowest state that a search of the orbitals finds, with both on a starting guess that a learned potential had relaxed and DFT hadn't."]}}